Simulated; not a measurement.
{"formula": "Y3NbO7", "space_group": "C222_1", "property": "large polarons", "method": {"name": "r²SCAN, by Fröhlich's model and Feynman's solution of it, from the band masses, the Born charges and the vibrations at Γ", "program": "dft", "known_error": "In our tests on six simple semiconductors and halides, the electrons' coupling lay within 20% of the value that follows from measurements in five (listed by Devreese, arXiv:cond-mat/0004497) and was half of it in CuCl (whose measured phonon we took from memory), and holes, edges of d or f bands and compounds of Pb, Bi or Po weren't tested."}, "notes": ["Masses are in electron masses, at the polar phonons' energy from each band edge, and α is the Fröhlich coupling. The model leaves out short-range forces, which can trap a carrier whatever its α.", "Here k is in the reciprocal vectors of the cell that is given.", "The remaining notes are on the crystal's structure and ground state.", "In a wide-gap oxide of Ti, V, Nb, Ta, Mo or W, the gap in r²SCAN is typically 0 to 15% below the measured edge of absorption, by our tests."], "caution": "Some of these results are doubtful; see the notes after them.", "values": {"electron_frohlich_coupling": 3.27, "electron_polaron_binding_meV": 250, "electron_polaron_mass_m_e": 3.8, "hole_frohlich_coupling": 3.87, "hole_polaron_binding_meV": 298, "hole_polaron_mass_m_e": 5.4, "mean_longitudinal_polar_phonon_meV": 73}, "structure": {"cell": {"a": 7.514, "b": 10.486, "c": 7.428}, "sites": [["Y", "4a", 0.0353, 0, 0], ["Y", "8c", 0.2322, 0.2681, 0.759], ["Nb", "4a", 0.5024, 0, 0], ["O", "4b", 0, 0.1289, 0.25], ["O", "4b", 0, 0.5691, 0.25], ["O", "4b", 0, 0.8604, 0.25], ["O", "8c", 0.1787, 0.372, 0.0447], ["O", "8c", 0.2057, 0.3769, 0.4767]], "relaxed_in": "r²SCAN", "starting_structure": "a calculated one from the Alexandria database"}, "ground_state": {"method": "r²SCAN", "program": "dft", "energy_above_hull_meV_per_atom": 7, "magnetic_order": "none"}, "notes_on_the_results": {"notes": ["ε∞ is 4.37 and ε₀ is 27.2, and 1/ε∞ − 1/ε₀, as a mean over directions, is 0.192. The longitudinal polar modes that screen most lie between 49 and 92 meV.", "Electrons, at Γ: the conductivity mass is 1.6, and α uses ⟨√m⟩² = 1.5. Summed over the polar modes, α is 3.27, and with a mean phonon of 73 meV the length √(ħ/2mω) is 5.9 Å. The polaron is bound by 250 meV, and its mass is 3.8. With the band's anisotropy, the coupling adds to the polaron's mass, to first order, as α = 3.89 would in a round band. By direction and band, the masses run from about 0.71 to 3.4 or more, so one mass stands for them only roughly. So heavy a carrier, with so short a length, may really be a small polaron, which this model doesn't describe. The band is no ellipsoid, and by a rough estimate its warping could change the polaron's mass by a tenth to a fifth.", "Holes, at the zone-boundary point k = (0, 1, 0): the conductivity mass is 2.1, and α uses ⟨√m⟩² = 2.1. Summed over the polar modes, α is 3.87, and with a mean phonon of 73 meV the length √(ħ/2mω) is 5.0 Å. The polaron is bound by 298 meV, and its mass is 5.4. So heavy a carrier, with so short a length, may really be a small polaron, which this model doesn't describe.", "Each band within 0.12 eV of an edge is calculated out to 0.4 Å⁻¹ from it, and interpolated smoothly between the calculated directions. The conductivity mass is from the carriers' mean squared speed in those bands, by Boltzmann's weights. Their kT is set to two fifths of the phonons' energy, so that a parabolic band's current would be carried at that energy.", "For the coupling and the range of masses, a band is taken as a parabola in each direction, which understates α and the polaron's mass where it flattens further out. Where it doesn't reach the phonons' energy, the parabola is fitted where it comes nearest to that, and is rough. In the coupling, a split-off band counts by its Boltzmann factor at 300 K, or is left out if it's over 0.04 eV away and flat in some direction. A polaron's mass is the conductivity mass times the factor that Feynman's whole solution gives for the ellipsoid that best fits its band."]}, "run_times": {"this_property": ["r²SCAN DFPT Γ-point phonons, permittivity and Born charges with their ground state (22 atoms, 36 k-points, further k-points of its own for the field's response): 81 s on 16 vCPUs (AMD EPYC).", "r²SCAN single point with band energies, 2 runs (22 atoms, 36 k-points, bands at 56 k-points): 14 s each on 16 vCPUs (AMD EPYC).", "r²SCAN single point with band energies, 3 runs (22 atoms, 36 k-points): from 22 s (bands at 6 k-points) to 25 s (bands at 10 k-points) on 4 vCPUs (AMD EPYC), summing to 70 s.", "Together these used 34 vCPU-minutes."]}}